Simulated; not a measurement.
{"formula": "Sc3GaN", "space_group": "Pm-3m", "property": "orbital make-up of the electronic states", "method": {"name": "r²SCAN, with Löwdin's projections of the states", "program": "our DFT code", "known_error": "In our tests on 61 crystals, our DFT code and VASP agreed within 0.05 eV on a centre and 1 point on a share nine times in ten, but another choice of orbitals often changes a share by 10 to 60% of itself, and typically moves a centre by 0.1 eV, or by 0.3 for an early metal's d and 0.7 for a metal's p."}, "notes": ["Our DFT code projects the states on free atoms' orbitals, made orthogonal by Löwdin's method, and our own script averages over energy, so counts and shares are approximate.", "A shell's centre is the mean energy of the middle 80% of its filled states, over all its element's atoms, and its marks are the means around their 10% and 90% points. Its count includes its share of the bonds, so a formally empty shell has one too.", "What a shell has below the lowest energy that is counted, as in the 2s bands of N, O and F, is left out, so its count can be short.", "Energies are from the Fermi level, and states are counted down to −12 eV, or −17 for Ga 4s. A shell may have gaps between its marks, so its centre is a mean and needn't be a level. Weight in a distant band can pull a mark far out, and the centre too.", "Densities of states are of both spins, and are converged to about 5%, except beside narrow peaks and in dips. Those at the Fermi level are averaged over about 0.1 eV, so beside a steep edge they take in its tail.", "The rest of the states lies in shells that aren't named, such as most elements' outer s, or in no orbital, as between the atoms. Most metals' empty p shells aren't projected on, so their neighbours' counts and shares take in part of that weight.", "The d shell of Sc is wide enough to take in part of the neighbours' states, so its weight in the filled states and at the Fermi level can be too high."], "values": {"filled_shells": {"Sc 3d": {"electrons_per_atom": 1.7, "centre_eV": -2.43, "lower_mark_eV": -5.6, "upper_mark_eV": -0.3}, "Ga 4s": {"electrons_per_atom": 1.2, "centre_eV": -6.76, "lower_mark_eV": -7.4, "upper_mark_eV": -4.9}, "Ga 4p": {"electrons_per_atom": 2.8, "centre_eV": -2.06, "lower_mark_eV": -3.8, "upper_mark_eV": -1.3}, "N 2p": {"electrons_per_atom": 4.2, "centre_eV": -4.65, "lower_mark_eV": -5.7, "upper_mark_eV": -3.6}}, "states_at_the_fermi_level_per_eV_per_atom": 0.44, "mean_states_per_eV_per_atom_in_ranges_from_the_fermi_level": {"−1.5 to 0 eV": 0.37, "−0.3 to 0 eV": 0.4, "0 to 0.3 eV": 0.49, "0 to 1.5 eV": 0.96}, "shares_at_the_fermi_level_percent": {"Sc 3d": 95, "N 2p": 1, "the rest": 4}, "states_at_the_fermi_level_per_eV_per_atom_of_its_element": {"Sc 3d": 0.69, "Ga 4s": 0.0, "Ga 4p": 0.006, "N 2p": 0.023}}, "structure": {"cell": {"a": 4.369}, "sites": [["Sc", "3c", 0, 0.5, 0.5], ["Ga", "1a", 0, 0, 0], ["N", "1b", 0.5, 0.5, 0.5]], "relaxed_in": "r²SCAN", "starting_structure": "a calculated one, made by putting other elements into a structure from the Materials Project or the Crystallography Open Database and relaxing it with the learned potential PET-OMat"}, "ground_state": {"method": "r²SCAN", "program": "our DFT code", "energy_above_hull_meV_per_atom": 0, "magnetic_order": "none"}, "notes_on_the_results": {"notes": ["Within 1.5 eV of the Fermi level the density of states, per eV and atom and averaged over about 0.1 eV, is highest (2.19) at +1.30 eV. Within 1.5 eV of the Fermi level it is lowest (0.048) at −0.85 eV."]}, "run_times": {"this_property": ["Our DFT code, r²SCAN single point with density of states (5 atoms, 8×8×8 k-mesh, 15×15×15 k-mesh for the density of states): 10 s on 4 vCPUs (Intel Xeon)."]}}